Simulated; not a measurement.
{"formula": "La3Re2O9", "space_group": "P-1", "property": "Bader charges", "method": {"name": "r²SCAN, with Bader's analysis of the density", "program": "our DFT code", "known_error": "In our tests on over 100 crystals, our DFT code's and VASP's mean charges of an element differed by 0.01 e in the median, and by about 0.3 e at most, in perchlorates, where our DFT code's match a calculation with all the electrons."}, "notes": ["Sites are numbered by element in the order of the structure's list, and are given only where an element's atoms differ by 0.05 e or more.", "A Bader charge is not an oxidation state: in a salt it's usually smaller, and in an alloy it also counts how the atoms share the space.", "Our own script averages the atoms' charges, and gives any maximum of the density on a bond between two like atoms of a non-metal or metalloid to those atoms.", "The values leave out spin–orbit coupling."], "caution": "The crystal's structure or ground state is in some doubt; see the notes after the results.", "values": {"mean_charges_e": {"La": 2.22, "Re": 2.19, "O": -1.23}, "charges_of_unlike_sites_e": {"La1": 2.23, "La2": 2.25, "La3": 2.19, "Re1": 2.43, "Re2": 1.94, "O1": -1.26, "O2": -1.2, "O3": -1.25, "O4": -1.22, "O5": -1.24, "O6": -1.24, "O7": -1.18, "O8": -1.23, "O9": -1.21}, "mean_basin_volumes_Å3": {"La": 17.9, "Re": 11.6, "O": 13.1}}, "structure": {"cell": {"a": 5.674, "b": 6.87, "c": 11.158, "alpha": 77.57, "beta": 75.65, "gamma": 69.14}, "sites": [["La", "2i", 0.0043, 0.2229, 0.2691], ["La", "2i", 0.2244, 0.1632, 0.8824], ["La", "2i", 0.2819, 0.5944, 0.3811], ["Re", "2i", 0.3574, 0.1211, 0.5701], ["Re", "2i", 0.49, 0.6103, 0.9096], ["O", "2i", 0.068, 0.1145, 0.7099], ["O", "2i", 0.1175, 0.2518, 0.4608], ["O", "2i", 0.1476, 0.8103, 0.9356], ["O", "2i", 0.1806, 0.5098, 0.1884], ["O", "2i", 0.3029, 0.4152, 0.5904], ["O", "2i", 0.3602, 0.4797, 0.8162], ["O", "2i", 0.3723, 0.8221, 0.576], ["O", "2i", 0.3885, 0.1725, 0.0727], ["O", "2i", 0.416, 0.9402, 0.3144]], "relaxed_in": "r²SCAN", "starting_structure": "a measured one from the Crystallography Open Database"}, "ground_state": {"method": "r²SCAN", "program": "our DFT code", "energy_above_hull_meV_per_atom": 0, "magnetic_order": "none"}, "notes_on_the_results": {"notes": ["The remaining notes are on the crystal's structure and ground state.", "In r²SCAN, a gap as narrow as this crystal's is often half the real one, or less."]}, "run_times": {"this_property": ["Our DFT code, r²SCAN single point with Bader charges (28 atoms, 112 k-points): 25 s on 16 vCPUs (AMD EPYC)."]}}